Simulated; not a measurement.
{"title": "A matched pair for the selective deposition of Ru: Ru(tmm)(CO)₃, with NMe₃ as the inhibitor, on Ru(0001) and on SiO₂", "precursor": "Ru(tmm)(CO)₃ [tricarbonyl(trimethylenemethane)ruthenium]", "inhibitor": "NMe₃ [trimethylamine]", "co-reactant": "H₂ [hydrogen]", "series": ["Selective deposition: Ru(tmm)(CO)₃ [tricarbonyl(trimethylenemethane)ruthenium], after each inhibitor, on two surfaces. The first is bare Ru(0001), and the second is amorphous SiO₂ with 4.1 OH per nm²"], "method": "Plane-wave PAW DFT, on periodic slabs. Learned potentials quenched any glass and proposed the poses and paths, and r²SCAN+rVV10 refined the lowest, so it gives the structures, bond lengths and charges. The other functionals' energies are single points on those structures, with hybrids only where the slab has a gap. A lower pose or path may exist, and only a few sorts of first reaction were searched. On a layer those were up to three sorts at what is left of the surface, and one attack on the inhibitor.", "known_errors": "Such calculations failed our test of whether they predict a measured selectivity. A kinetic rule, which we fixed beforehand, turned their energies into a call of growth on one surface, on the other, or with no selectivity. It was right for 22 of 50 published cases (44%), where always saying “no selectivity” is right for 25. Of the 25 selective cases it got 6 and had 3 backwards, and it called 9 of the other 25 selective. Where all the functionals agreed it was right for 19 of 38. On 24 further cases it got 11, as does that same guess. This tests the slabs, the energies and that rule together, and says nothing of any one energy's accuracy. The simpler comparisons of rates that are given here weren't tested themselves, and neither they nor the methods' agreement should be read as a forecast of whether or where a film grows. Each surface is one small, ideal patch, which is taken to stay as it is. A rate is that of the most reactive site that was found, however scarce, so a face with few such sites can seem as reactive as one with many. Steps, grain boundaries, dirt, later reactions, the precursor's decomposition in the gas and the growth of nuclei are left out, so a ratio of first steps' rates isn't a film's selectivity. This method's transition states missed our check against measurements: r²SCAN+rVV10 put 18 of 19, mostly of small molecules on silicon and metals, lower against the gas than experiments do, and was off by 0.38 eV on average (76% of their mean size, or 3.7 decades in a rate at 250 °C), and rev-vdW-DF2 by 0.30 eV (59%). A second check judged r²SCAN+rVV10's mean errors by pass marks that we fixed beforehand. Its measurements are mostly of small molecules, and its desorptions mostly of weakly bound ones, near 200 K. The 55 free-energy barriers to desorption from metals were 22% off, mostly too high, which passes, but is no better than guessing one value for all (rev-vdW-DF2 was 30% off, mostly too low, and misses). Without Au and Ag r²SCAN+rVV10's error is 32%, which would miss. The 31 on bare oxides and graphite were 18% off, which passes (rev-vdW-DF2 was 29% off, and misses). The 20 prefactors of desorption were 1.5 decades off, mostly too high, which only just passes, but is no better than guessing one value for all. The 16 free-energy barriers to a first reaction on metals were 26% off, mostly too low, which misses (rev-vdW-DF2 was 26% off, mostly too low, and misses). The 14 free-energy barriers to a layer's decomposition on metals were 51% off, mostly too high, which misses, and is no better than guessing one value for all (rev-vdW-DF2 was 50% off, and misses). The worst was four times too high, in a perfect layer that left its fragments no free site, and 3 more layers gave no value. The 10 chances that a precursor reacts at a collision were 4.2 decades off, too high in 8, which misses, and is no better than guessing one value for all (rev-vdW-DF2 was 4.0 decades off, too high in 8, and misses). About half of those references are our estimates from the dose that saturates a face, whereas the calculation is for its best site. The 12 chances that H₂ or CH₄ reacts at a collision with a metal were 1.6 decades off, too high in 12, which passes (rev-vdW-DF2 was 1.0 decades off, too high in 10, and passes). The 43 full layers' densities were 27% off, which misses. On metals the outcome was right for 42 of 43 molecules that react on heating, and 18 of 27 that leave whole, which misses. Another 5 of its slowest cases hadn't ended. No rate was checked for a precursor of Mo, Ru or Hf, on a native oxide, or for any precursor on a layer. The SiO₂ slab isn't in its lowest form. The values here count from the slab as it was prepared, unless they say otherwise.", "definitions": "Energies are electronic ones, in eV, with no zero-point term. A binding energy, a top and a reaction energy count from the surface and the molecule apart, and are negative where they lie lower. A reaction's top is its highest saddle, or what stands in for one, and its products may lie higher still. Its barrier is that top above the whole molecule's bound state, as it's given. No barrier was searched between that state and the gas or a path's start, so the desorption barrier is taken as the binding's size. A reaction's values are those of the site where its path was followed, and its product may lie lower at another. A table of the fastest reaction's rates takes each method's own fastest at each temperature. But on a layer each reaction's way in from the gas was followed too, and gives the top where it's the harder step. A layer's loss counts from the intact layer, with any co-reactant apart. It's that of one of the better-held molecules, so a weaker one may go sooner, and the last ones later. A method that has no value for it is given r²SCAN+rVV10's in the fates. Those and the uptakes are a freshly dosed layer's, before any co-reactant. A star marks what is bound to the surface, and ·H a molecule or ligand that has taken up a hydrogen.", "rates": {"about": "Rates are by transition-state theory, from each named method's energies on r²SCAN+rVV10's structures, with a value for each temperature. The spread is the range of the methods' logarithms. rev-vdW-DF2 and optB88-vdW are close kin, so their agreement shows little. Gases are ideal, with their translation, rigid rotation, symmetry number and spin. Calculated vibrations are r²SCAN+rVV10's harmonic ones, of the whole molecule and of the surface's light atoms that it engages. A small imaginary one counts as real, and any under 50 cm⁻¹ is raised to that. Estimated vibrations come from a rule of ours, which turns a gas's rigid motions into soft vibrations and is fitted to calculated ones, so their prefactors are only typical ones. On 919 calculated states, most of them outside that fit, it misses the free energy's thermal part by 12% on average (about 13-fold in a rate at 280 °C), and by far more with bulky ligands, so it's shifted to match a like calculated state where there is one. For a bulky precursor that is bonded or reacting on an insulator's layer, that shift instead comes from fits of ours to how tightly its structure is held, made on about 4,000 calculated states. With each face left out in turn, they miss those states' thermal part by 5% on average (about threefold in a rate at 250 °C). They're less sure in the most crowded states, and at a top that is no saddle. On a conductor's layer the same fits are used, and are less sure, since they were made on insulators. They're corrected there by half of their mean miss on the clean face, for that precursor or else for others. Every site is taken to cover 0.2 nm², to match the calculated one, to ignore its neighbours and to trap each molecule that strikes it while it's empty. Desorption follows from that by detailed balance. “At once” marks a constant over kT/h, about 10¹³ s⁻¹, where this theory fails and no spread is given. A reaction's rate is how fast an unreacted site is converted for good, if that were its only reaction. A product can fall back until its by-product leaves, or until a further step uses it up, which is assumed to take a second. Only the time that a site spends unreacted is counted, so a rate can exceed that step's. A layer's group that leaves as a molecule counts as lost only once it's in the gas. An H atom that splits off an arriving molecule on a metal is assumed not to return. The rate includes the wait for a molecule, so it can't exceed the collisions, and methods that all reach that limit may still differ on the barrier. Tunnelling, other conformers and a weakly bound molecule's free gliding are left out, so the spread isn't the whole error. These are single steps on an ideal face, and not rates of growth.", "celsius": [150, 250, 350], "pressures_Pa": {"precursor": 10, "inhibitor": 100, "co-reactant": 100}}, "surfaces": {"Ru(0001)": {"is": "bare Ru(0001)", "work_function_eV": {"r²SCAN+rVV10": 5.15}}, "SiO₂": {"is": "amorphous SiO₂ with 4.1 OH per nm²", "note": "This is one patch of 1.5 nm² of one glass, whose sites differ from each other and from other patches'. It has strained small rings, and hollows about 5 Å deep.", "its_form_here": "These are the values of another form of the surface, 0.02 eV below the prepared one in r²SCAN+rVV10, to which it relaxed once a molecule was taken off.", "slab's_band_edges_from_the_vacuum_eV": {"r²SCAN+rVV10": {"highest_filled": -7.92, "lowest_empty": -1.73}, "HSE06-D3(BJ)": {"highest_filled": -8.86, "lowest_empty": -1.55}}}}, "precursor_on_the_clean_surfaces": {"Ru(0001)": {"cell": "1.01 nm², 64 atoms before the gas, 3×3 k-points and 540 eV", "doubts": ["Some of these results are doubtful; see the notes after them."], "whole_molecule": {"held_by": "10 bonds between its C and the face's Ru, 3 bonds between its Ru and the face's Ru and 1 bond between its O and the face's Ru", "shortest_distances_Å": {"its C to the face's Ru": 2.0, "its Ru to the face's Ru": 2.66, "its O to the face's Ru": 2.19}, "its_most_stretched_bond": "Ru–C, by 61%", "bader_charge_of_the_bound_molecule_e": -1.39, "binding_energy_eV": {"r²SCAN+rVV10": -4.17, "rev-vdW-DF2": -3.54, "optB88-vdW": -3.2, "spread": "0.97 eV (23%)"}, "vibrations": "calculated", "desorption": {"log10_prefactor_per_second_at_250_C": 18.9, "log10_rate_constant_per_second": {"r²SCAN+rVV10": [-32.3, -22.5, -15.8], "rev-vdW-DF2": [-24.7, -16.3, -10.7], "optB88-vdW": [-20.7, -13.1, -8.0], "spread": [11.6, 9.4, 7.8]}}}, "fastest_reaction_by_r²SCAN+rVV10_at_250_C": {"equation": "Ru(tmm)(CO)₃ → C₇H₅O₃Ru* + H*, by C–H scission", "doubts": ["Its top is the highest structure on the lowest way through all that DFT's search calculated, and may be no true saddle.", "Some of these results are doubtful; see the notes after them."], "sort": "scission of one of its C–H bonds", "lengths_at_its_top_Å": {"C–H, parting": 1.57}, "bader_charge_of_the_gas's_atoms_at_its_end_e": -1.74, "barrier_eV": {"r²SCAN+rVV10": 0.26, "rev-vdW-DF2": 0.26, "optB88-vdW": 0.31, "spread": "0.05 eV (19%)"}, "top_eV": {"r²SCAN+rVV10": -3.91, "rev-vdW-DF2": -3.27, "optB88-vdW": -2.89, "spread": "1.02 eV (26%)"}, "reaction_energy_eV": {"r²SCAN+rVV10": -4.55, "rev-vdW-DF2": -3.88, "optB88-vdW": -3.49, "spread": "1.06 eV (23%)"}, "vibrations": "calculated", "log10_prefactor_per_second_at_250_C": 13.1, "notes_on_the_results": {"doubts": ["An approximate top stands in for its transition state, so its rate is rough."]}}, "log10_rate_of_the_fastest_reaction_per_site_per_second": {"r²SCAN+rVV10": [4.2, 4.2, 4.1], "rev-vdW-DF2": [4.2, 4.2, 4.1], "optB88-vdW": [4.2, 4.2, 4.1], "spread": [0.0, 0.0, 0.0]}, "other_reactions": [{"equation": "Ru(tmm)(CO)₃ → Ru(tmm)(CO)₂* + CO*", "doubts": ["Some of these results are doubtful; see the notes after them."], "r²SCAN+rVV10": {"reaction_energy_eV": -4.26}, "notes_on_the_results": {"doubts": ["At 250 °C its product mostly falls back.", "Its top has no imaginary vibration among the atoms that were moved, so it's very flat, or needs more of the face to move.", "Its reaction energy is that of a lower form of the product, to which no way was calculated."]}}], "notes_on_the_results": {"doubts": ["The bound molecule has a bond far longer than in the gas (Ru–C, by 61%), so it's only loosely called whole. Its binding, and the barriers that count from it, are those of a molecule that has already opened or partly come apart."]}}, "SiO₂": {"cell": "1.45 nm², 101 atoms before the gas, 1×1 k-points and 540 eV", "whole_molecule": {"held_by": "1 hydrogen bond between its O and the face's H", "shortest_distances_Å": {"its O to the face's H": 2.04}, "bader_charge_of_the_bound_molecule_e": 0.04, "binding_energy_eV": {"r²SCAN+rVV10": -0.86, "rev-vdW-DF2": -0.73, "optB88-vdW": -1.06, "HSE06-D3(BJ)": -0.93, "ωB97M-V": -0.89, "spread": "0.33 eV (38%)"}, "vibrations": "calculated", "desorption": {"log10_prefactor_per_second_at_250_C": 17.6, "log10_rate_constant_per_second": {"r²SCAN+rVV10": [8.8, 10.5, 11.6], "rev-vdW-DF2": [10.3, 11.7, 12.7], "optB88-vdW": [6.3, 8.5, 9.9], "HSE06-D3(BJ)": [7.9, 9.8, 11.0], "ωB97M-V": [8.4, 10.2, 11.4], "spread": [4.0, 3.2, 2.8]}}}, "fastest_reaction_by_r²SCAN+rVV10_at_250_C": {"equation": "O–H* + Ru(tmm)(CO)₃ → O–Ru(CO)₃(tmm·H)*", "doubts": ["Some of these results are doubtful; see the notes after them."], "sort": "addition of the face's O–H to its tmm ligand and its Ru", "lengths_at_its_top_Å": {"O–H, parting": 1.51, "H–C, forming": 1.3, "Ru–O, forming": 3.41}, "bader_charge_of_the_gas's_atoms_at_its_end_e": 0.73, "barrier_eV": {"r²SCAN+rVV10": 1.03, "rev-vdW-DF2": 0.96, "optB88-vdW": 0.96, "HSE06-D3(BJ)": 1.05, "ωB97M-V": 1.02, "spread": "0.09 eV (9%)"}, "top_eV": {"r²SCAN+rVV10": 0.17, "rev-vdW-DF2": 0.24, "optB88-vdW": -0.1, "HSE06-D3(BJ)": 0.12, "ωB97M-V": 0.13, "spread": "0.34 eV (200%)"}, "reaction_energy_eV": {"r²SCAN+rVV10": -1.23, "rev-vdW-DF2": -1.05, "optB88-vdW": -1.39, "HSE06-D3(BJ)": -1.19, "ωB97M-V": -1.33, "spread": "0.34 eV (28%)"}, "vibrations": "calculated", "log10_prefactor_per_second_at_250_C": 12.0, "notes_on_the_results": {"doubts": ["By r²SCAN+rVV10 at 250 °C its product mostly falls back, so its rate rests on the assumed further step, and would be higher if that is quicker.", "Its reaction energy is that of a lower form of the product, to which no way was calculated."]}}, "log10_rate_of_the_fastest_reaction_per_site_per_second": {"r²SCAN+rVV10": [-3.4, -3.8, -5.5], "rev-vdW-DF2": [-4.3, -5.5, -6.9], "optB88-vdW": [-0.3, -2.2, -4.2], "HSE06-D3(BJ)": [-2.8, -4.1, -5.8], "ωB97M-V": [-3.0, -3.0, -4.6], "spread": [4.0, 3.3, 2.7]}, "other_reactions": [{"equation": "Ru(tmm)(CO)₃ → Ru(tmm)(CO)₂* + CO", "doubts": ["Some of these results are doubtful; see the notes after them."], "r²SCAN+rVV10": {"reaction_energy_with_the_by_product_in_the_gas_eV": 0.93}, "notes_on_the_results": {"doubts": ["Its saddle is very loose, or another motion's."]}}]}}, "inhibitor_on_the_clean_surfaces": {"Ru(0001)": {"cell": "1.01 nm², 64 atoms before the gas, 3×3 k-points and 510 eV", "whole_molecule": {"held_by": "1 bond between its N and the face's Ru", "shortest_distances_Å": {"its N to the face's Ru": 2.28}, "bader_charge_of_the_bound_molecule_e": 0.07, "binding_energy_eV": {"r²SCAN+rVV10": -1.54, "rev-vdW-DF2": -1.28, "optB88-vdW": -1.32, "spread": "0.26 eV (17%)"}, "vibrations": "calculated", "desorption": {"log10_prefactor_per_second_at_250_C": 17.0, "log10_rate_constant_per_second": {"r²SCAN+rVV10": [-0.3, 3.0, 5.3], "rev-vdW-DF2": [2.8, 5.5, 7.3], "optB88-vdW": [2.3, 5.1, 7.0], "spread": [3.1, 2.5, 2.0]}}}, "fastest_reaction_by_r²SCAN+rVV10_at_250_C": {"doubts": ["Some of these results are doubtful; see the notes after them."], "sort": "scission of one of its C–H bonds", "lengths_at_its_top_Å": {"C–H, parting": 1.51}, "bader_charge_of_the_gas's_atoms_at_its_end_e": -0.5, "barrier_eV": {"r²SCAN+rVV10": 0.67, "rev-vdW-DF2": 0.64, "optB88-vdW": 0.76, "spread": "0.12 eV (18%)"}, "top_eV": {"r²SCAN+rVV10": -0.87, "rev-vdW-DF2": -0.64, "optB88-vdW": -0.57, "spread": "0.30 eV (34%)"}, "reaction_energy_eV": {"r²SCAN+rVV10": -1.97, "rev-vdW-DF2": -1.65, "optB88-vdW": -1.53, "spread": "0.44 eV (22%)"}, "vibrations": "calculated", "log10_prefactor_per_second_at_250_C": 12.8, "notes_on_the_results": {"doubts": ["By r²SCAN+rVV10 at 250 °C its H could return within a second, so its rate holds only if that H is carried off.", "Its reaction energy is that of a lower form of the product, to which no way was calculated."]}}, "log10_rate_of_the_fastest_reaction_per_site_per_second": {"r²SCAN+rVV10": [5.5, 5.5, 5.4], "rev-vdW-DF2": [5.5, 5.5, 5.4], "optB88-vdW": [5.1, 5.4, 5.4], "spread": [0.4, 0.1, 0.0]}}}, "inhibitor_layers": {"Ru(0001)": {"form": "a layer of C₃H₈N from NMe₃, held by C–Ru and N–Ru bonds (NMe₃ → C₃H₈N* + ½ H₂)", "molecules_in_the_cell": 5, "molecules_per_nm2": 3.2, "height_Å": 4.0, "bonds_to_the_face": {"C–Ru": {"for_each_molecule": 2.0, "mean_Å": 2.27}, "N–Ru": {"for_each_molecule": 1.0, "mean_Å": 2.25}}, "share_of_the_face_hidden_from_above": 0.82, "widest_opening_from_above_Å": 2.3, "widest_opening_with_one_missing_Å": 3.9, "energy_of_adding_the_first_eV": {"r²SCAN+rVV10": -1.31, "rev-vdW-DF2": -1.11, "optB88-vdW": -1.06, "spread": "0.25 eV (19%)"}}, "SiO₂": {"no_layer": "No layer was built, since by r²SCAN+rVV10 the whole molecule leaves within a second even at 100 °C, and no reaction that was found would leave a lasting product within an hour at 1 kPa and up to 400 °C."}}, "precursor_on_a_full_layer": {"Ru(0001)": {"cell": "1.57 nm², with 160 atoms in the slab and its layer, 2×2 k-points and a cutoff of 540 eV", "doubts": ["Some of these results are doubtful; see the notes after them."], "not_searched": ["No attack on the inhibitor was searched, since none of the usual sorts suits it and this precursor."], "whole_molecule": {"held_by": "no bond or hydrogen bond, going by distances", "shortest_distances_Å": {"its H to an inhibitor's H": 2.24}, "height_of_its_Ru_above_the_undisturbed_layer's_highest_heavy_atom_Å": 2.9, "bader_charge_of_the_bound_molecule_e": -0.04, "binding_energy_eV": {"r²SCAN+rVV10": -0.69, "rev-vdW-DF2": -0.58, "optB88-vdW": -0.79, "spread": "0.21 eV (30%)"}, "vibrations": "estimated", "desorption": {"log10_prefactor_per_second_at_250_C": 17.6, "log10_rate_constant_per_second": {"r²SCAN+rVV10": [10.6, 12.0, 12.9], "rev-vdW-DF2": [12.0, "at once", "at once"], "optB88-vdW": [9.4, 11.0, 12.0], "spread": [2.6, null, null]}}}, "fastest_reaction_by_r²SCAN+rVV10_at_250_C": {"equation": "Ru(tmm)(CO)₃ → C₇H₅O₃Ru* + H*, by C–H scission", "doubts": ["Some of these results are doubtful; see the notes after them."], "sort": "scission of one of its C–H bonds", "lengths_at_its_top_Å": {"C–H, parting": 1.53}, "barrier_eV": {"r²SCAN+rVV10": 1.22, "rev-vdW-DF2": 1.39, "optB88-vdW": 1.6, "spread": "0.38 eV (31%)"}, "top_eV": {"r²SCAN+rVV10": 0.52, "rev-vdW-DF2": 0.82, "optB88-vdW": 0.81, "spread": "0.30 eV (58%)"}, "reaction_energy_eV": {"r²SCAN+rVV10": 0.01, "rev-vdW-DF2": 0.35, "optB88-vdW": 0.35, "spread": "0.34 eV"}, "vibrations": "estimated", "log10_prefactor_per_second_at_250_C": 11.6, "notes_on_the_results": {"doubts": ["By r²SCAN+rVV10 at 250 °C its H could return within a second, so its rate holds only if that H is carried off."]}}, "log10_rate_of_the_fastest_reaction_per_site_per_second": {"r²SCAN+rVV10": [-6.5, -5.6, -5.0], "rev-vdW-DF2": [-10.0, -8.5, -7.4], "optB88-vdW": [-9.9, -8.4, -7.4], "spread": [3.5, 2.9, 2.4]}, "notes_on_the_results": {"doubts": ["The whole precursor also has a lower state between the inhibitors. In r²SCAN+rVV10 it lies at -1.79 eV from the gas, and a held structure on that way in at +0.64. The rates don't wait in it, and so may be too high where it's cool."]}}}, "precursor_on_a_layer_with_one_molecule_missing": {"Ru(0001)": {"cell": "1.57 nm², with 148 atoms in the slab and its layer, 2×2 k-points and a cutoff of 540 eV", "not_searched": ["No attack on the inhibitor was searched, since none of the usual sorts suits it and this precursor."], "whole_molecule": {"held_by": "no bond or hydrogen bond, going by distances", "shortest_distances_Å": {"its H to the face's Ru": 3.02}, "height_of_its_Ru_above_the_undisturbed_layer's_highest_heavy_atom_Å": 2.1, "bader_charge_of_the_bound_molecule_e": -0.09, "binding_energy_eV": {"r²SCAN+rVV10": -0.82, "rev-vdW-DF2": -0.66, "optB88-vdW": -0.89, "spread": "0.23 eV (28%)"}, "vibrations": "estimated", "desorption": {"log10_prefactor_per_second_at_250_C": 17.6, "log10_rate_constant_per_second": {"r²SCAN+rVV10": [9.1, 10.8, 11.8], "rev-vdW-DF2": [11.0, 12.3, "at once"], "optB88-vdW": [8.2, 10.0, 11.2], "spread": [2.8, 2.3, null]}}}, "fastest_reaction_by_r²SCAN+rVV10_at_250_C": {"doubts": ["Some of these results are doubtful; see the notes after them."], "sort": "scission of one of its C–H bonds", "reaction_energy_eV": {"r²SCAN+rVV10": -3.78, "rev-vdW-DF2": -3.15, "optB88-vdW": -2.96, "spread": "0.82 eV (22%)"}, "vibrations": "estimated", "log10_prefactor_per_second_at_250_C": 12.9, "notes_on_the_results": {"doubts": ["A constrained structure stands in for its transition state, so its rate is rough.", "Its top is a structure with the whole precursor held where its way in between the inhibitors was hardest in the learned potential. That top, and so the barrier, are those of getting in between the inhibitors, and not of the change in bonds.", "Other bonds changed too, or an inhibitor was pushed up, and the energies include that."]}}, "log10_rate_of_the_fastest_reaction_per_site_per_second": {"r²SCAN+rVV10": [3.5, 2.7, 2.2], "rev-vdW-DF2": [1.3, 0.9, 0.6], "optB88-vdW": [4.2, 3.7, 3.2], "spread": [2.9, 2.8, 2.6]}}}, "comparison": {"about": "These are calculated steps on ideal slabs, and no forecast of whether or where a film grows, even where the methods agree. A rule that we built on such steps called 22 of 50 published cases of selective deposition rightly (44%), where always saying “no selectivity” gets 25. What follows comes from the same states as the rates above. The precursor's uptake is how often an empty site gains it for at least a second. Where the bound molecule stays that long, every collision is assumed to count, less any that a calculated saddle before that state turns back. Otherwise it's the collisions times the chance of its likeliest reaction that leaves its central atom there. It has a range where a product can fall back or carry that atom off, or where the whole molecule, if it ignored its neighbours, would fill most sites but leaves within a second, as the further step that uses that state up takes a second or no time. Where r²SCAN+rVV10 has a by-product leave within that second, its calculated exit is the further step, and gives no range. By our own criterion the inhibitor stays where a lone molecule takes the layer's form within 100 s at 100 Pa, and then can't return to the gas within a second. A form that loses an H to a metal, or an acidic one to a bare metallic nitride's N or a metal's adsorbed O (whose hop to the metal is assumed), stays instead unless it's over 0.2 eV uphill in free energy, with that H adsorbed or gone as H₂ at 0.1 Pa, and always where we lack the H's energy. The layer is then taken to be complete, unless heat removes one of its molecules, or takes one over the top of a scission on a metal (other than a β hydrogen's), within a second, which may only thin it, and the precursor then has no rate. Nor has it where a form that wouldn't last crosses such a top, or loses one of two fragments other than H, sooner than it returns to the gas. Otherwise, where no form stays the surface is taken to be clean, though a few molecules may still break there, and where only another form does, whose layer wasn't calculated, the precursor has no rate. A layer is full by our own cut-off on what a further molecule gains, and a missing molecule's site is as it was before the inhibitor came. Further bonds, cross-links and reactions of a molecule's leftover ligands are left out, and only a few sorts of loss were searched. A form that has given off a by-product is assumed not to return, though on a hydroxylated oxide it might, by taking a neighbouring OH's proton.", "the_inhibitor's_fate": {"Ru(0001)": {"note": "These leave out its decomposition, which has no calculated rate.", "r²SCAN+rVV10": ["stays unless it decomposes", "stays unless it decomposes", "stays but may not fill its layer"], "rev-vdW-DF2": ["stays but may not fill its layer", "stays but may not fill its layer", "stays but may not fill its layer"], "optB88-vdW": ["stays but may not fill its layer", "stays but may not fill its layer", "stays but may not fill its layer"]}, "SiO₂": {"r²SCAN+rVV10": ["doesn't stay", "doesn't stay", "doesn't stay"], "rev-vdW-DF2": ["doesn't stay", "doesn't stay", "doesn't stay"], "optB88-vdW": ["doesn't stay", "doesn't stay", "doesn't stay"], "HSE06-D3(BJ)": ["doesn't stay", "doesn't stay", "doesn't stay"], "ωB97M-V": ["doesn't stay", "doesn't stay", "doesn't stay"]}}, "log10_of_the_precursor's_uptake_on_Ru(0001)_over_that_on_SiO₂": {"without the inhibitor": {"r²SCAN+rVV10": [7.6, 8.0, "7.0 to 9.6"], "rev-vdW-DF2": [8.5, "7.9 to 9.6", "7.5 to 11.0"], "optB88-vdW": [4.5, "4.7 to 6.4", "4.8 to 8.3"], "spread": [4.0, 3.3, 2.7]}}, "at_250_C": {"the inhibitor": "By r²SCAN+rVV10, on Ru(0001) the inhibitor stays unless it decomposes, and on SiO₂ it doesn't stay. On Ru(0001) no rate is given for the layer's loss by heat or H₂. The film's own surface is like Ru(0001), so in this model further doses of the inhibitor would fare on the film as they do there.", "without the inhibitor": "By r²SCAN+rVV10, on Ru(0001) the precursor binds by 4.2 eV and stays, and is assumed to be taken up at every collision, which is an upper limit, as any barrier on its way in is left out. On Ru(0001) its bound state already has a bond far longer than in the gas, and so is partly reacted. On SiO₂ the precursor is taken up by reacting (O–H* + Ru(tmm)(CO)₃ → O–Ru(CO)₃(tmm·H)*), at about 10^-4 s⁻¹. Its calculated uptake is at least tenfold faster on Ru(0001) by all 3 methods."}}, "run_times": {"about": "Measured hours of all the calculations that this pair draws on, most of which other records share. A card is a GPU.", "programs": ["dft", "dft", "PET-MAD-S 1.6.0", "simple-dftd3 1.7"], "r²SCAN+rVV10": {"core_hours": 1490.55}, "rev-vdW-DF2": {"core_hours": 211.95}, "optB88-vdW": {"core_hours": 181.92}, "HSE06-D3(BJ)": {"core_hours": 2.11, "card_hours": 0.05}, "ωB97M-V": {"core_hours": 7.03, "card_hours": 0.13}, "searches, and other runs": {"core_hours": 399.04, "card_hours": 0.18}}}